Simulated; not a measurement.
{"formula": "HfSeS", "space_group": "P3m1", "property": "relaxed structure and formation energy", "method": {"name": "r²SCAN+rVV10", "program": "dft", "known_error": "On layered crystals in our tests, it missed measured formation enthalpies by 0.08 eV per atom and volumes by 1.9% on average. Its competing phases and elements may have used any of our builds. Put on one zero, their energies agreed within 0.13 meV per atom in nine of ten, but about one magnetic run in fifty ended in another state."}, "notes": ["A learned potential took the relaxation's first steps, and DFT finished it. No distortion of lower symmetry was looked for, except any that an order of spins or orbitals brings, so the crystal may be unstable against one.", "The values with spin–orbit coupling rest on a further run, with no atom moved. All the others leave it out.", "The hull is built from a list of measured and predicted phases of these elements, in the same method. Most of those were relaxed by a learned potential and then loosely by DFT, which in a few left the potential's cell as it was.", "In our tests the cohesive energies of 22 transition metals missed by 0.4 eV per atom on average, and a compound carries its elements' errors in proportion.", "The formation energy is relative to hcp Hf, trigonal Se and orthorhombic S₈.", "Our list of phases has no other structure of this formula, so none was compared.", "The relaxed crystal is itself among the listed phases, one from the Materials Project.", "With spin–orbit coupling a gap in r²SCAN+rVV10 is usually too narrow, so it needn't be nearer the real one than the gap without."], "caution": "Some of these results are doubtful; see the notes after them.", "structure": {"cell": {"a": 3.69, "c": 6.051}, "sites": [["Hf", "1a", 0, 0, 0], ["Se", "1b", "1/3", "2/3", 0.2655], ["S", "1c", "2/3", "1/3", 0.7708]], "relaxed_in": "r²SCAN+rVV10", "before_relaxation": {"source": "a calculated one from the Materials Project", "space_group": "P3m1", "cell": {"a": 3.702, "c": 6.283}, "sites": [["Hf", "1a", 0, 0, 0], ["Se", "1b", "1/3", "2/3", 0.2544], ["S", "1c", "2/3", "1/3", 0.7813]]}}, "values": {"formation_energy_eV_per_atom": -1.674, "energy_above_hull_meV_per_atom": 2, "cohesive_energy_eV_per_atom": 5.83, "band_gap_eV": 1.0, "gap_is_direct": false, "least_direct_gap_eV": 1.91, "density_g_per_cm3": 6.74, "volume_Å3_per_atom": 23.79, "magnetic_order": "none", "formation_energy_with_spin_orbit_eV_per_atom": -1.671, "band_gap_with_spin_orbit_eV": 0.88, "least_direct_gap_with_spin_orbit_eV": 1.74, "dimensions_of_bonding": 2, "is_polar": true, "nearest_neighbours_Å": {"Hf–S": 2.54, "Hf–Se": 2.67}, "neighbours": {"Hf": "3 S at 2.54 Å and 3 Se at 2.67 Å [HfS₃Se₃ octahedron]", "Se": "3 Hf at 2.67 Å", "S": "3 Hf at 2.54 Å"}, "shortest_distances_of_other_pairs_Å": {"Hf–Hf": 3.69}, "lowest_mixture_of_other_formulas": [{"formula": "HfS2", "space_group": "P-3m1", "share_of_atoms": 0.5, "formation_energy_eV_per_atom": -1.806, "structure_is_from": "the Materials Project"}, {"formula": "HfSe2", "space_group": "P-3m1", "share_of_atoms": 0.5, "formation_energy_eV_per_atom": -1.545, "structure_is_from": "the Materials Project"}], "energy_above_that_mixture_meV_per_atom": 2}, "notes_on_the_results": {"notes": ["Through its 3 Se and 3 S, Hf shares edges with 6 Hf.", "The strongest bonds, judged by their lengths, form layers, and the shortest contact between those is Se–S at 3.73 Å.", "No moments survive from a start with parallel spins.", "The band gap is indirect, from Γ to L. The least direct gap lies at Γ.", "At its size, the gap in r²SCAN+rVV10 is typically 20 to 40% too narrow, by our tests, and can be under half the real one."]}, "run_times": {"relaxation_and_ground_state": ["r²SCAN+rVV10 single point, 2 runs (3 atoms): 3 s (108 k-points) and 12 s (144 k-points, spin-polarised) on 4 vCPUs.", "r²SCAN+rVV10 relaxation, 2 runs (3 atoms): 10 s (144 k-points, 8 steps) and 12 s (600 k-points, 5 steps) on 4 vCPUs (Intel Xeon).", "r²SCAN+rVV10 single point with band energies, 2 runs (3 atoms, 144 k-points): 4 s (bands at 41 k-points) and 9 s (bands at 125 k-points) on 4 vCPUs.", "r²SCAN+rVV10+SOC single point with band energies, 2 runs (3 atoms, 108 k-points): 5 s (bands at 9 k-points) and 7 s (with a search for the band edges over many further k-points) on 4 vCPUs (AMD EPYC 9R45).", "Together these used 4.1 vCPU-minutes."]}}